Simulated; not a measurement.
{"formula": "DyCrO4", "space_group": "I4_122", "property": "lattice thermal conductivity", "of": {"temperature_K": 300}, "method": {"name": "the phonons' Boltzmann equation with three-phonon, four-phonon and isotope scattering but none by spins, and wave-like tunnelling between branches, on forces from r²SCAN+U", "program": "Our DFT code, phono3py 4.13 and FourPhonon 1.3, with our own scripts for the force constants", "known_error": "Our test against measurement left out runs that failed such a check."}, "notes": ["The forces are those of the ferromagnetic state that was calculated, at 0 K. Heat that the spins carry is left out, and so is their scattering of phonons. That scattering would lower the lattice's part, above all where the spins are disordered. In our test at 300 K, MnF₂, MnO and MnTe, and NiO and Fe₂O₃ with a U, came out at 0.7 to 1.4 times their measured conductivities, but Cr₂O₃ at 3.4 times.", "The 4f levels of Dy, which scatter phonons and hold heat in a real crystal, are left out.", "Wavevectors q are in the reciprocal axes of the conventional cell.", "Our tests of these vibrations against measurement had no crystal with a partly filled 4f shell in the core.", "The remaining notes are on the crystal's structure and ground state.", "Dy is calculated as trivalent, with its 4f electrons held in the core, so their moment and levels are left out. Its PAW file is pslibrary's, regenerated with an added f projector that was set by agreement with VASP.", "r²SCAN+U can choose the wrong magnetic order, or give one to a crystal that really has none.", "With a U, an order of the d orbitals can distort a crystal far more than it really does."], "caution": "Some of these results are doubtful; see the notes after them.", "structure": {"cell": {"a": 7.106, "c": 6.232}, "sites": [["Dy", "4a", 0, 0, 0], ["Cr", "4b", 0, 0, 0.5], ["O", "16g", 0.005, 0.6829, 0.9243]], "relaxed_in": "r²SCAN+U (U = 1 eV on Cr)", "starting_structure": "a measured one from the Crystallography Open Database"}, "values": {"conductivity_W_per_m_K": null}, "ground_state": {"method": "r²SCAN+U", "program": "our DFT code", "energy_above_hull_meV_per_atom": 0, "magnetic_order_without_4f_moments": "ferromagnetic"}, "notes_on_the_results": {"notes": ["Those differ slightly, which adds to the error of any difference between the runs, and can by itself fail a check.", "The conductivity isn't settled, since the fitted force constants miss the harmonic forces by 7.5%, where the limit is 5%. That is a failure of the fit, which in a magnet or a metal can come of the electrons changing their state as the atoms move.", "The fitted force constants miss the cubic forces by 28.3%, where the limit is 25%. That is a failure of the fit, which in a magnet or a metal can come of the electrons changing their state as the atoms move. The solution itself came to 5.76 W/(m K), as a mean over directions. That and the figures below may be far off, and count as no values. The force constants were fitted to the forces in 118 randomly displaced supercells, with Born charges found by perturbation theory in our DFT code with PBEsol+U, on the crystal as relaxed in that, with a U of 2.8 eV on Cr.", "By direction, the solution came to 5.15 W/(m K) in the plane of a and b, and 6.99 along c.", "The heat capacity is 2.41 MJ/(m³ K). In displacements as large as classical thermal motion's, the cubic forces are 17% of the harmonic ones. The strongest bonds set that figure, which says little of a loosely held atom. Over all the modes, most of which carry little heat, the phonons' widths are on average 2.8% of their frequencies. Four-phonon collisions make 6% of the scattering of those that carry the heat.", "Half of the heat is carried by phonons below 64 cm⁻¹, and nine tenths below 155, in a spectrum that reaches 942 and whose widest gap runs from 453 to 719. Half is carried by free paths of over 29 nm, in modes that hold 1.2% of the heat capacity. Half is carried by phonons that are faster than 2.9 km/s, and half by those that live longer than 8.4 ps. These medians follow whichever modes still carry the heat, so more scattering can raise them.", "By frequency, in steps of 50 cm⁻¹ from zero, the shares of the heat are 33, 46, 10, 3, 1, 1 and 2%, with 4% above 350. By branch, counted from the lowest at each wavevector, the first 6 carry 30, 29, 22, 1, 2 and 3%, and the other 30 together 13%.", "These are the 8 modes with the largest shares of the heat on this mesh of 686 wavevectors, each with its number of equivalent wavevectors, its frequency, speed and lifetime, and their joint share: branch 3 at q = (1/7, 0, 1/7), ×8, 65 cm⁻¹, 6.3 km/s, 13 ps, 4.7%; branch 2 at q = (1/7, 0, 0), ×4, 20 cm⁻¹, 2.8 km/s, 110 ps, 4.1%; branch 3 at q = (1/7, 0, 0), ×4, 42 cm⁻¹, 6.1 km/s, 22 ps, 4.0%; branch 3 at q = (1/7, 1/7, 1/7), ×8, 71 cm⁻¹, 5.8 km/s, 11 ps, 3.0%; branch 2 at q = (1/7, 0, 1/7), ×8, 40 cm⁻¹, 4.0 km/s, 19 ps, 2.7%; branch 3 at q = (0, 0, 1/7), ×2, 57 cm⁻¹, 7.2 km/s, 16 ps, 2.3%; branch 1 at q = (1/7, 0, 1/7), ×8, 25 cm⁻¹, 2.6 km/s, 37 ps, 2.3%; branch 1 at q = (2/7, 1/7, 1/7), ×16, 48 cm⁻¹, 3.7 km/s, 12 ps, 2.1%. The modes nearest Γ also stand for the longer waves that the mesh misses, so their shares, and those of the lowest frequencies, depend on the mesh.", "It would be 7% higher without four-phonon scattering, the same with one isotope of each element, and the same by relaxation times. Tunnelling between modes gives 7% of it, or 0.38 W/(m K), which is left out of the shares of the heat above. Our own correction for the longest sound waves, which phono3py's mesh samples poorly, gives 12% of the conductivity. In grains of 100 nm, whose walls scatter every phonon, it is 4.13 W/(m K), or 72% as much. That includes 0.38 W/(m K) of tunnelling, which was calculated again with the walls' scattering added to the modes' widths. Of the heat in those grains, tunnelling aside, half is carried below 72 cm⁻¹ and nine tenths below 227, and the lowest three branches carry 74%. With tunnelling, the conductivity within such a grain is 3.65 W/(m K) along a, 3.65 along b and 5.10 along c. Tunnelling isn't calculated again for the mean values without four-phonon scattering and with one isotope of each element, but is held at 0.38 W/(m K).", "By the fitted force constants, the lowest optical mode at Γ is 84 cm⁻¹, moving the atoms mostly perpendicular to c, with 98% of its kinetic energy on O; and the lowest mode of the waves that double the cell, at the zone-boundary point q = (0, 0, 1), is 54 cm⁻¹, moving the atoms mostly perpendicular to c, with 67% of its kinetic energy on Dy, 17% on O and 17% on Cr. A mode can be low because its atoms are heavy, so these shares needn't show which atom is held most loosely.", "A separate calculation of its harmonic spectrum, by frozen waves, found no imaginary mode at its own wavevectors.", "The remaining notes are on the crystal's structure and ground state.", "The crystal's structure is within 0.1 Å of space group I4_1/amd.", "The crystal's relaxation began in space group Imma with 12 atoms in the primitive cell, and didn't keep that symmetry.", "In our tests on oxides of tetravalent or pentavalent Cr, so narrow a gap in r²SCAN with a U was typically a quarter of HSE06's. So it may be several times too narrow, though the only one that we could set against measurement was too wide."]}, "run_times": {"this_property": ["Drawing of randomly displaced supercells: 1 s on 4 vCPUs (Intel Xeon).", "Our DFT code, r²SCAN+U single point, 115 runs (spin-polarised): from 60 s (36 atoms, 45 k-points) to 18 min (60 atoms, 72 k-points) on 16 vCPUs (AMD EPYC), summing to 12 h.", "Our DFT code, r²SCAN+U single point, with its SCF unconverged, 7 runs (spin-polarised): from 14 min (36 atoms, 96 k-points) to 65 min (60 atoms, 72 k-points) on 16 vCPUs (AMD EPYC), summing to 5.8 h.", "Our DFT code, r²SCAN+U single point, 7 runs (spin-polarised): from 15 min (36 atoms, 96 k-points) to 73 min (60 atoms, 72 k-points) on 32 vCPUs, summing to 5.2 h.", "Our DFT code, PBEsol+U single point, 5 runs (12 atoms, spin-polarised): from 8 s (32 k-points, light settings) to 52 s (256 k-points) on 4 vCPUs (Intel Xeon), summing to 1.8 min.", "Our DFT code, PBEsol+U search for the lowest filling of the orbitals, 2 runs (12 atoms, 16 k-points, spin-polarised, light settings): 6 to 48 s each on 4 vCPUs (Intel Xeon).", "Our DFT code, PBEsol+U relaxation, 2 runs (12 atoms, spin-polarised): 28 s (256 k-points, 2 steps) and 51 s (108 k-points, 7 steps) on 16 vCPUs (AMD EPYC).", "Our DFT code, PBEsol+U single point with band energies, 2 runs (12 atoms, 256 k-points, spin-polarised): 18 s (bands at 65 k-points) and 27 s (bands at 160 k-points) on 16 vCPUs (AMD EPYC).", "Our DFT code, PBEsol+U DFPT permittivity and Born charges with their ground state (12 atoms, 256 k-points, 256-point k-mesh for the field's response in a reduced basis, 1,152-point k-mesh for the sum of the electric susceptibility, spin-polarised): 6.1 min on 16 vCPUs (AMD EPYC).", "phono3py and FourPhonon, phonon Boltzmann transport with three-phonon scattering and randomly sampled four-phonon processes, after a fit of force constants to given forces (12 atoms, 686 three-phonon q-points): 5.3 min on 16 vCPUs (AMD EPYC).", "Together these used 458 vCPU-hours."]}}